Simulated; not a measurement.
{"formula": "Rb2Pt(CN)4", "space_group": "Imma", "property": "point defect", "of": {"defect": "Rb on Pt's site"}, "method": {"name": "r²SCAN supercell at one k-point, searched from several starting structures in PBEsol, corrected for its size, and set against HSE06's band edges", "program": "VASP 6.6.1, with our DFT code for the band edges and the permittivity, and pydefect 0.10.1 for the correction"}, "notes": ["Charges from +3 to −1 were calculated, in a supercell of 66 atoms whose images lie 11.2 Å apart. There, at one mean-value k-point, away from Γ, VASP relaxed 18 defect structures with PBEsol, and then, with r²SCAN, the best at each charge that the defect held. A relaxation stops, often at its first step in the second functional, once it is predicted to gain under 4 meV more in the first or 8 meV in the second, and that gain is counted. One that runs out of steps may have up to 50 meV left. The size correction (after Kumagai and Oba) uses a static permittivity of 4.6 to 5.6 by axis.", "The band edges are HSE06's, by our DFT code, 3.5 eV apart. Aligned by the mean electrostatic potential, HSE06's valence-band top lies 0.56 eV below r²SCAN's, and its conduction-band bottom 0.33 eV above r²SCAN's, whose gap is 2.60 eV with the supercell's settings. These values leave out spin–orbit coupling, which narrows the ground state's gap by 0.19 eV. Unless it is said below, a deep level stays put while those edges move, so its depth changes by that edge's shift.", "The remaining notes are on the crystal's structure and ground state.", "The gap in r²SCAN is typically 20 to 30% too narrow, by our tests.", "With spin–orbit coupling a gap in r²SCAN is usually too narrow, so it needn't be nearer the real one than the gap without."], "caution": "Some of these results are doubtful; see the notes after them.", "structure": {"cell": {"a": 7.435, "b": 11.167, "c": 11.184}, "sites": [["Rb", "4a", 0, 0, 0], ["Rb", "4e", 0, 0.25, 0.7221], ["Pt", "4c", 0.25, 0.25, 0.25], ["C", "8g", 0.25, 0.0727, 0.25], ["C", "8i", 0.2373, 0.25, 0.0733], ["N", "8g", 0.25, 0.5315, 0.25], ["N", "8i", 0.2206, 0.25, 0.9699]], "relaxed_in": "r²SCAN", "starting_structure": "a measured one from the Crystallography Open Database"}, "values": {"stable_charges": null, "transition_levels": null, "formation_energy_with_fermi_level_at_valence_band_top_eV": null, "formation_energy_with_fermi_level_in_mid_gap_eV": null}, "ground_state": {"method": "r²SCAN", "program": "our DFT code", "energy_above_hull_meV_per_atom": 0, "magnetic_order": "none"}, "notes_on_the_results": {"notes": ["The defect's levels aren't settled, since at a charge of +3, +1 and −1 a run didn't finish or didn't settle.", "The study goes on without counting those runs of the defect, so none of the numbers below is settled. As the Fermi level rises through the gap, the defect's charge goes from +3 to +2, then +1, then −1. (+3/+2) lies 0.62 eV above the valence-band top and 2.87 eV below the conduction-band bottom. (+2/+1) lies 1.67 eV above the valence-band top and 1.81 eV below the conduction-band bottom. (+1/−1) isn't settled: at a charge of 0, no state was found that holds its electron, but with a calculated band mass of 0.65 free-electron masses that would be bound too tightly for a hydrogen-like model. Whatever that state's energy, the charges +1 and −1 cross 2.63 eV above the valence-band top and 0.85 eV below the conduction-band bottom, so the donor level is at least that deep. The charge of −1 may not be stable at all, since the state at a charge of 0 may lie lower.", "At a charge of −1, it has 4 C at 2.93 to 3.14 Å, 4 N at 2.94 to 3.53 Å and 1 Pt at 3.46 Å, where Pt had 4 C at 1.98 Å and 4 N at 3.14 Å, and lies 0.6 Å off the site, and 3 C atoms have moved 1.1 to 1.3 Å away from the defect's site. At a charge of +1, it has 8 N at 3.05 to 3.47 Å and 7 C at 3.32 to 3.66 Å, where Pt had 4 C at 1.98 Å and 2 N at 3.14 Å (of which 3 C are now 3.85 to 5.15 Å away), and lies 4.2 Å off the site, and 2 C atoms have moved 1.3 to 1.5 Å towards the defect's site. At a charge of +2, with one unpaired electron and 84% of the atoms' spin on four N, it has 8 N at 3.12 to 3.34 Å and 6 C at 3.38 to 3.49 Å, where Pt had 4 C at 1.98 Å and 2 N at 3.14 Å (of which 4 C are now 3.93 to 5.07 Å away), and lies 4.4 Å off the site, and 3 C atoms have moved 0.8 to 1.0 Å off their sites. At a charge of +3, it has 8 N at 3.15 to 3.39 Å and 6 C at 3.31 to 3.50 Å, where Pt had 4 C at 1.98 Å and 2 N at 3.14 Å (of which 4 C are now 4.06 to 5.40 Å away), and lies 4.5 Å off the site, and one C atom has moved 1.5 Å off its site.", "Formation energy, not settled: 2.94 eV with the Fermi level in mid-gap (−1.09 eV at the valence-band top and 2.98 eV at the conduction-band bottom), with chemical potentials, counted from the elements at 0 K, of −1.32 eV for Rb and 0.00 eV for Pt, in equilibrium with elemental C, elemental Pt and solid Rb₂CN₂ from the Materials Project. By these energies the crystal can't form from N₂ at 1000 K and 1 bar (−1.03 eV for N), so the growth that needs the least of that gas is taken, whether or not it is the best. Where the energy is below zero, the defect would form until it had moved the Fermi level.", "At a charge of +3, +1 and −1 at least one starting structure didn't settle, or rearranged the whole cell, and is left out.", "These further numbers aren't settled. With a calculated band mass of 0.65 free-electron masses, a hydrogen-like model would bind the electron at a charge of 0 by roughly 0.35 eV, though it doesn't hold for so tight an orbit.", "At a charge of +1, +2 and +3 it has moved so far that it is really an interstitial beside a vacancy. This Rb has no valence electron left to give once the defect's charge is −1, so at +1 and +3 the further holes are on the host's atoms. Only the nearest neighbours are listed, so longer bonds may be left out."], "on_the_method": {"known_error": "This sort of defect wasn't checked systematically, but donors' levels deeper than 0.1 eV were 0.4 eV from measured ones on average, and anion vacancies' 0.6 eV; formation energies were 0.5 eV off for Schottky and Frenkel pairs, nearly all in halides, and a like calculation of neutral oxygen vacancies was 0.8 eV off."}}, "run_times": {"this_property": ["Our DFT code, HSE06 single point with band energies (22 atoms, 3×3×3 k-mesh, bands at 1 k-point): 1.8 min on 16 vCPUs (AMD EPYC).", "Our DFT code, r²SCAN single point with band energies (22 atoms, 45 k-points, bands at 4 k-points): 14 s on 4 vCPUs (AMD EPYC).", "Our DFT code, r²SCAN DFPT Γ-point phonons, permittivity and Born charges with their ground state (22 atoms, 32 k-points, further k-points of its own for the field's response): 7 s on one H100 GPU.", "pydefect, finite-size charge corrections, 24 runs: 1 to 3 s each on 4 vCPUs, summing to 48 s.", "Its runs, timed or not, include those on the perfect crystal, and any on an element, but not those behind its hull of competing phases."]}}